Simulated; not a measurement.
{"formula": "Rb2SmTbO4", "space_group": "P2/m", "property": "effective masses", "method": {"name": "r²SCAN without spin–orbit coupling or phonons, as the bare bands' conductivity masses, averaged over each edge's carriers at 300 K", "program": "Our DFT code and BoltzTraP2 26.3.1", "known_error": "We have no test with 4f electrons in the core, and in our tests against HSE06 with spin–orbit coupling, r²SCAN's mean masses were 8% off for the electrons of 12 semiconductors and 13% off for the holes of nine, which were mostly too light."}, "notes": ["A carrier's mass is the harmonic mean over directions.", "The distance to the next band is the least at one k-point, among the states within 0.1 eV of the edge.", "Real 4f levels, which are left out, can lie within the gap, and then take the place of a band edge.", "Coordinates of k are in the reciprocal axes of the conventional cell.", "The remaining notes are on the crystal's structure and ground state.", "Sm and Tb are calculated as trivalent, with their 4f electrons held in the core, so those moments and levels are left out. Their PAW files are pslibrary's, regenerated with an added f projector that was set by agreement with VASP.", "The gap in r²SCAN is usually too narrow, unless a real 4f level lies inside it."], "structure": {"cell": {"a": 6.135, "b": 3.542, "c": 6.842, "beta": 107.39}, "sites": [["Rb", "1a", 0, 0, 0], ["Rb", "1e", 0.5, 0.5, 0], ["Sm", "1f", 0, 0.5, 0.5], ["Tb", "1g", 0.5, 0, 0.5], ["O", "2m", 0.2311, 0, 0.6789], ["O", "2n", 0.2786, 0.5, 0.3223]], "relaxed_in": "r²SCAN", "starting_structure": "a calculated one from the Alexandria database"}, "values": {"electron_mass_mₑ": 0.62, "electron_masses_by_direction_mₑ": {"at 6° from [10−1]": 0.53, "along b": 0.68, "along [101]": 0.69}, "electron_density_of_states_mass_mₑ": 0.7, "effective_density_of_conduction_states_at_300_K_per_cm3": 1.5e+19, "conduction_bottom_at": "zone-boundary point k = (0.5, 0.5, −0.5)", "distance_to_the_next_conduction_band_eV": 0.09, "hole_mass_mₑ": 2.4, "hole_masses_by_direction_mₑ": {"at 5° from a": 2.0, "along b": 2.1, "at 5° from the normal to the ab plane": 3.9}, "hole_density_of_states_mass_mₑ": 6.8, "effective_density_of_valence_states_at_300_K_per_cm3": 4.5e+20, "valence_top_at": "Γ", "distance_to_the_next_valence_band_eV": 0.0}, "ground_state": {"method": "r²SCAN", "program": "our DFT code", "energy_above_hull_meV_per_atom": 2, "magnetic_order_without_4f_moments": "none"}, "notes_on_the_results": {"notes": ["Two bands meet at the valence top, to within 5 meV.", "The remaining notes are on the crystal's structure and ground state.", "Sm's empty 4f level may really lie below the conduction band, and narrow the gap. Tb's filled 4f level can really lie above the anions' bands, and narrow the gap greatly."]}, "run_times": {"this_property": ["Our DFT code, r²SCAN single point with band energies (8 atoms, 72 k-points, bands at 109 k-points): 9 s on 4 vCPUs (Intel Xeon).", "Our DFT code, r²SCAN single point with band energies, 4 runs (8 atoms, 72 k-points): from 8 s (bands at 320 k-points) to 20 s (bands at 257 k-points) on 16 vCPUs (Intel Xeon), summing to 51 s.", "BoltzTraP2, band interpolation and Boltzmann transport (8 atoms, 7 bands, 615 irreducible k-points): 9 s on 4 vCPUs (AMD EPYC).", "Together these used 15 vCPU-minutes."]}}